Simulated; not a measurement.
{"formula": "Co2Rh3Ir3", "space_group": "Immm", "property": "electric field gradients and quadrupole couplings", "method": {"name": "r²SCAN", "program": "dft", "known_error": "These runs use the DFT code's usual PAW data, as the ground state did."}, "notes": ["The gradients are for atoms at rest. Vzz is the tensor's principal value of largest size. A coupling is the size of eQVzz/h, for the isotope's tabulated quadrupole moment Q (Stone, IAEA, INDC(NDS)-0833, 2021). A site's number counts its element's sites in the structure's order.", "Spin–orbit coupling is left out, which can move the gradients at and beside Ir. In our tests it moved some heavy elements' by next to nothing, and Bi's in Bi₂Se₃ by over half.", "The gradients are those of the magnetic state, whose order, uneven filling of the orbitals or slight distortion can give a site a gradient or an asymmetry that the structure's symmetry forbids. Where it makes a site's atoms differ, the largest is given. An NQR line leaves out the hyperfine field of that order, which would split it.", "The remaining notes are on the crystal's structure and ground state.", "r²SCAN puts the magnetic metals Cr, Fe and Co too low in energy beside many of their compounds, so one that has been made can seem unstable, most of all where that element is among its competing phases.", "r²SCAN can give a metal moments that are too large, or that the real one lacks, and can choose the wrong order."], "caution": "Some of these results are doubtful; see the notes after them.", "values": {"sites": {"Co": {"Vzz_1e21_V_per_m2": 3.3, "asymmetry": 0.01, "isotope": "59Co", "quadrupole_coupling_size_MHz": 33.5, "highest_NQR_line_MHz": 7.19}, "Rh1": {"Vzz_1e21_V_per_m2": 0.74, "asymmetry": 0.77}, "Rh2": {"Vzz_1e21_V_per_m2": 1.89, "asymmetry": 0.09}, "Ir1": {"Vzz_1e21_V_per_m2": 3.95, "asymmetry": 0.98, "isotope": "191Ir", "quadrupole_coupling_size_MHz": 77.9, "highest_NQR_line_MHz": 44.7}, "Ir2": {"Vzz_1e21_V_per_m2": 3.87, "asymmetry": 0.35, "Vzz_axis": "along c", "isotope": "191Ir", "quadrupole_coupling_size_MHz": 76.4, "highest_NQR_line_MHz": 39.0}}}, "structure": {"cell": {"a": 3.804, "b": 3.811, "c": 14.638}, "sites": [["Co", "4i", 0, 0, 0.249], ["Rh", "2a", 0, 0, 0], ["Rh", "4j", 0.5, 0, 0.1298], ["Ir", "2c", 0.5, 0.5, 0], ["Ir", "4j", 0.5, 0, 0.3689]], "relaxed_in": "r²SCAN", "starting_structure": "a calculated one from the Alexandria database"}, "ground_state": {"method": "r²SCAN", "program": "dft", "energy_above_hull_meV_per_atom": 50, "magnetic_order": "ferromagnetic"}, "notes_on_the_results": {"notes": ["By Löwdin's projections in the DFT code, Ir1's d orbitals hold 7.85 electrons, and dxy + dx²−y² − (dxz + dyz)/2 − dz² is 0.00, with z along the axis of Vzz; Ir2's d orbitals hold 7.93 electrons, and dxy + dx²−y² − (dxz + dyz)/2 − dz² is 0.00, with z along the axis of Vzz. These counts move charge from anions to cations, so they compare only between sites with like neighbours, and to about 0.03 electron. A positive imbalance makes Vzz more positive, but uneven p orbitals, which aren't counted, often outweigh it.", "The gradient at Ir1 and Ir2 is less sure than the known error says.", "At Co, Rh1 and Rh2, a coarser mesh of k-points may change the gradient by up to a quarter, or by 0.04 × 10²¹ V/m² where it is small.", "Where the asymmetry is near 1, Vzz's sign and axis say little."]}, "run_times": {"this_property": ["r²SCAN single point with electric field gradients (8 atoms, 3,888 k-points, spin-polarised): 90 s on 16 vCPUs (Intel Xeon).", "r²SCAN single point with electric field gradients on a coarser k-mesh as a check (8 atoms, 1,728 k-points, spin-polarised): 51 s on 16 vCPUs (Intel Xeon).", "r²SCAN single point (8 atoms, 972 k-points, spin-polarised): 46 s on 16 vCPUs (AMD EPYC).", "Together these used 50 vCPU-minutes."]}}